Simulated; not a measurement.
{"formula": "BaAuIn", "space_group": "P-62m", "property": "optical response and colour of a metal", "method": {"name": "r²SCAN", "program": "dft", "known_error": "In our tests on 21 metals, its reflectance near 633 nm missed the measured one by 4 percentage points in the median, but by 19 to 28 in copper, TiN and AuAl₂, and in an earlier test by 38 in VN."}, "notes": ["The spectrum is that of independent particles, without local fields or spin–orbit coupling. The free electrons' damping isn't calculated, but taken as 0.1 eV. The transitions between bands are smeared by 0.1 eV, and their lifetimes, which would smooth peaks and dips, are left out.", "A reflectance is a flat surface's at normal incidence, and the colour is that of its mirror reflection in daylight. They and ε are means over polarisations. The film is free-standing and has that mean ε, and the sunlight is AM1.5G. The sphere is far smaller than the wavelength, and a value for a range is a mean over photon energy. The dip is the lowest clear local minimum from 390 to 750 nm, and its place is only rough.", "r²SCAN puts the filled d bands of Au too high, so any transitions from them begin too low, in a true metal by some tenths of an eV.", "The lowest plasmon is taken as the first energy at which ε₁ rises through zero with an ε₂ under 2, or under 5 if that zero is sharp. The strongest peak of energy loss can lie far higher. Over 8 eV ε₁ often grazes zero, so the plasmon can be many eV wide, and another zero could have counted. Its energy hasn't been tested against measurement."], "caution": "The crystal's structure or ground state is in some doubt; see the notes after the results.", "structure": {"cell": {"a": 8.207, "c": 4.528}, "sites": [["Ba", "3f", 0.419, 0, 0], ["Au", "1a", 0, 0, 0], ["Au", "2d", "1/3", "2/3", 0.5], ["In", "3g", 0.773, 0, 0.5]], "relaxed_in": "r²SCAN", "starting_structure": "a calculated one from the Open Quantum Materials Database"}, "values": {"unscreened_plasma_energy_of_free_electrons_eV": 3.48, "least_unscreened_plasma_energy_over_polarisations_eV": 3.38, "polarisation_of_plasmon_and_onset": "none, as they are those of the mean ε", "lowest_plasmon_eV": 9.01, "interband_onset_eV": null, "reflectance_percent": {"450 nm": 40, "550 nm": 52, "633 nm": 60, "650 nm": 60}, "permittivity_at_633_nm": {"ε1": -7.2, "ε2": 14}, "dip_in_reflectance": {"wavelength_nm": 460, "reflectance_percent": 40}, "interband_ε2": {"0.5 eV": 59, "0.75 eV": 47, "1 eV": 29, "1.25 eV": 25, "1.5 eV": 23, "2 eV": 13, "3 eV": 12, "5 eV": 4.9}, "plasmonic_quality_−ε1/ε2_at_633_nm": 0.52, "colour_CIELAB": {"L*": 77, "a*": 5, "b*": 11, "C*": 12}, "sunlight_absorbed_by_an_opaque_piece_percent": 41, "daylight_through_a_10_nm_film_percent": 39, "width_of_hyperbolic_range_eV": 0.0, "absorption_of_a_small_sphere_in_water_um2_per_um3": {"400 to 700 nm": 23, "700 to 1350 nm": 6.1}, "mean_interband_ε2_from_800_to_2500_nm": 35}, "ground_state": {"method": "r²SCAN", "program": "dft", "energy_above_hull_meV_per_atom": 38, "magnetic_order": "none"}, "notes_on_the_results": {"notes": ["The free electrons' plasma energy is 3.48 eV (3.4 across c and 3.7 along c). The mean ε₁ first rises through zero at 2.66 eV, but with an ε₂ of 9.2 that is too damped to count as a plasmon. The lowest zero that is sharp, or has little loss, is the plasmon at 9.01 eV.", "Up to 8 eV, the mean ε₂ of the transitions between bands has a local peak of 12 at 3.0 eV. It is already over 1 at 0.3 eV, the lowest energy that is looked at, so no onset is given. A clear window, in which it stays under 1 just above the plasmon, is looked for only where the plasmon lies under 5 eV.", "At 633 nm, depending on the polarisation, it reflects 61% across c and 59% along c, a contrast of 2 points.", "Between 0.5 and 5 eV, a small sphere of it in water absorbs with its most prominent peak at 2.36 eV, where its cross-section for each volume is 29 μm² per μm³ and ε is −1.5 + 6.0i for the polarisation that absorbs most. By 5 eV that cross-section has risen further, to 104. The sphere's plasmon needs ε₁ near −3.5 and a small ε₂.", "From 3.65 eV to 4.69 eV, ε₁ is negative for one polarisation and positive for another, and that is the widest of several such stretches. But to count as hyperbolic it has to be larger in size than ε₂ in both, and no such range is 0.05 eV wide. Within that stretch it comes nearest at 4.04 eV, where ε is −3.4 + 5.3i across c and 1.4 + 6.9i along c.", "The remaining notes are on the crystal's structure and ground state.", "Another structure of this formula, one built by analogy with a form of SrAuIn, in space group Pnma, lies 18 meV per atom below the crystal."]}, "run_times": {"this_property": ["r²SCAN single point with independent-particle optics (9 atoms, 270 k-points, 152 bands, k·p interpolation between the k-points): 2.0 min on 4 vCPUs (AMD EPYC)."]}}